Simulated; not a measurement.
{"formula": "Pb2Cu3O2(NO3)2(SeO3)2", "space_group": "Cmc2_1", "property": "effective masses", "method": {"name": "r²SCAN+rVV10 without spin–orbit coupling or phonons, as the bare bands' conductivity masses, averaged over each edge's carriers at 300 K", "program": "The DFT code and BoltzTraP2 26.3.1", "known_error": "We have no test on magnets or on bands as narrow as its holes', whose masses depend strongly on the functional, and whose real carriers often hop as small polarons."}, "notes": ["The layers lie in the ab plane.", "A carrier's mass is the harmonic mean over directions.", "The distance to the next band is the least at one k-point, among the states within 0.1 eV of the edge.", "A density-of-states mass is that of one band with both spins which would hold as many carriers.", "The moments are held in their order, which a real crystal may have lost at 300 K. Another order, even of nearly the same energy, can halve or double a heavy mass.", "Values are capped at 50 mₑ. A heavier mass is only rough, and the interpolation's noise can make it far too light.", "Coordinates of k are in the reciprocal axes of the conventional cell.", "The remaining notes are on the crystal's structure and ground state.", "r²SCAN binds monovalent Cu in oxides too weakly against divalent Cu and the metal, by about 0.1 eV for each Cu atom in our test against measurement. So it makes Cu₂O unstable against CuO and Cu, though the real one is stable.", "Without a U, the gap in r²SCAN+rVV10 of a compound with moments on an open d shell can be several times too narrow.", "r²SCAN+rVV10 can choose the wrong magnetic order, or give one to a crystal that really has none."], "caution": "Some of these results are doubtful; see the notes after them.", "values": {"electron_mass_mₑ": 2.4, "electron_masses_by_direction_mₑ": {"along b": 1.1, "along a": 3.1, "along c": "over 50"}, "electron_mass_within_layers_mₑ": 1.6, "electron_density_of_states_mass_mₑ": 2.5, "effective_density_of_conduction_states_at_300_K_per_cm3": 9.7e+19, "conduction_bottom_at": "zone-boundary point k = (0, 0, 0.5)", "distance_to_the_next_conduction_band_of_its_spin_eV": 0.0, "distance_to_the_conduction_bottom_of_the_other_spin_eV": 1.56, "hole_mass_mₑ": 13, "hole_masses_by_direction_mₑ": {"along a": 5.4, "along b": 24, "along c": "over 50"}, "hole_mass_within_layers_mₑ": 8.8, "hole_density_of_states_mass_mₑ": 7.6, "effective_density_of_valence_states_at_300_K_per_cm3": 5.3e+20, "valence_top_at": "Γ", "distance_to_the_next_valence_band_of_its_spin_eV": 0.0, "distance_to_the_valence_top_of_the_other_spin_eV": 0.6}, "structure": {"cell": {"a": 5.609, "b": 12.359, "c": 19.316}, "sites": [["Pb", "4a", 0, 0.0314, 0], ["Pb", "4a", 0, 0.2673, 0.1959], ["Cu", "4a", 0, 0.1172, 0.3484], ["Cu", "8b", 0.2499, 0.367, 0.3489], ["N", "4a", 0, 0.3559, 0.6443], ["N", "4a", 0, 0.4038, 0.0471], ["Se", "4a", 0, 0.0332, 0.7118], ["Se", "4a", 0, 0.2668, 0.4855], ["O", "4a", 0, 0.0347, 0.8762], ["O", "4a", 0, 0.0901, 0.2515], ["O", "4a", 0, 0.1438, 0.4452], ["O", "4a", 0, 0.2691, 0.322], ["O", "4a", 0, 0.2859, 0.6918], ["O", "4a", 0, 0.4669, 0.9964], ["O", "8b", 0.1939, 0.3725, 0.0727], ["O", "8b", 0.1938, 0.3897, 0.6206], ["O", "8b", 0.2373, 0.0928, 0.7517], ["O", "8b", 0.237, 0.3273, 0.4461]], "relaxed_in": "r²SCAN+rVV10", "starting_structure": "a calculated one from the Materials Project"}, "ground_state": {"method": "r²SCAN+rVV10", "program": "dft", "energy_above_hull_meV_per_atom": 21, "magnetic_order": "ferromagnetic", "kind_of_order_is_decided_in_this_method": false}, "notes_on_the_results": {"notes": ["Electrons, whose edge lies at the zone-boundary point k = (0, 0, 0.5): 1.08 mₑ along b, 3.13 along a and 2100 along c, with a harmonic mean of 2.41. Within the layers the mass runs from 1.08 mₑ along b to 3.13 along a, with a harmonic mean of 1.61. Their density-of-states mass, that of one band with both spins which would hold as many carriers as all their valleys do, is 2.47 mₑ. Two bands of one spin meet at the edge, to within 5 meV. The other spin's edge lies about 1.56 eV higher.", "Holes, whose edge lies at Γ: 5.36 mₑ along a, 24.3 along b and 130 along c, with a harmonic mean of 12.7. Within the layers the mass runs from 5.36 mₑ along a to 24.3 along b, with a harmonic mean of 8.79. Their density-of-states mass, that of one band with both spins which would hold as many carriers as all their valleys do, is 7.62 mₑ. At the edge's own wavevector, the next band of its spin lies 0.01 eV lower. Among the states within 0.1 eV of the edge, that vertical distance falls to zero. The other spin's edge lies about 0.60 eV lower.", "HSE06 puts the conduction bottom at Γ, so the electrons' masses may differ from these.", "HSE06 puts the valence top at zone-boundary point k = (0, 1, 0), so the holes' masses may differ from these.", "The gap of these bands, 1.18 eV, is well under HSE06's, 3.40, but HSE06 can overstate the gaps of such compounds, so either may be the nearer.", "The remaining notes are on the crystal's structure and ground state.", "The magnetic order is undecided, since the lowest states are too close to rank with confidence."]}, "run_times": {"this_property": ["r²SCAN+rVV10 single point with band energies, 7 runs (46 atoms, 54 k-points, spin-polarised): from 58 s (bands at 2 k-points) to 5.5 min (bands at 160 k-points) on 16 vCPUs (AMD EPYC), summing to 26 min.", "BoltzTraP2, band interpolation and Boltzmann transport (46 atoms, 12 bands, 132 irreducible k-points): 4 s on 4 vCPUs (AMD EPYC).", "Together these used 6.8 vCPU-hours."]}}